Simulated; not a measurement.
{"formula": "Ba4EuPd3O12", "space_group": "C2/m", "property": "magnetic ground state among collinear orders", "method": {"name": "r²SCAN", "program": "dft", "known_error": "On compounds whose moments are Eu's in our tests, it told rightly whether a magnet has a net moment or is an antiferromagnet in 40 of 65, gave a net moment to 25 of the 51 antiferromagnets, and gave moments to all 6 that have no magnetic order. Its competing phases and elements may have used any of our builds. Put on one zero, their energies agreed within 0.13 meV per atom in nine of ten, but about one magnetic run in fifty ended in another state."}, "notes": ["The moments are spins alone, and a site's is that within a sphere whose radius is about 0.4 of its atom's shortest bond.", "A label such as Pd2 counts that element's sites, in the structure's order.", "The polarisation is averaged over about 0.1 eV.", "r²SCAN can make the volume of a compound of divalent Eu 5% too small. It also binds trivalent Eu too weakly, by about 0.6 eV for each Eu atom beyond its usual error, in our test against measurement.", "r²SCAN can choose the wrong magnetic order in a metal."], "caution": "Some of these results are doubtful; see the notes after them.", "structure": {"cell": {"a": 10.235, "b": 5.849, "c": 10.776, "beta": 112.54}, "sites": [["Ba", "4i", 0.1314, 0, 0.3827], ["Ba", "4i", 0.2732, 0, 0.854], ["Eu", "2a", 0, 0, 0], ["Pd", "2d", 0, 0.5, 0.5], ["Pd", "4i", 0.4294, 0, 0.2342], ["O", "4i", 0.237, 0, 0.0964], ["O", "4i", 0.3782, 0, 0.6083], ["O", "8j", 0.0052, 0.2577, 0.8541], ["O", "8j", 0.1137, 0.275, 0.6421]], "relaxed_in": "r²SCAN", "starting_structure": "a guess, made by putting other elements into another crystal's structure, and relaxing or resizing it with learned potentials"}, "values": {"magnetic_order": "ferromagnetic", "kind_of_order_is_decided_in_this_method": false, "net_moment_μB_per_formula_unit": 5.0, "magnetisation_T": 0.2, "site_moments_μB": {"Eu": 5.73, "Pd2": -0.08, "O1": -0.09, "O3": -0.11}, "spin_polarisation_at_fermi_level_percent": 95, "whole_band_gap_of_the_insulating_spin_eV": 2.15, "list_of_orders": [{"order": "parallel spins", "energy_meV_per_magnetic_atom": 0}, {"order": "spins opposed in none of the Eu–Eu pairs at 5.85 Å, none at 5.89 Å and all at 10.42 Å", "energy_meV_per_magnetic_atom": 0.5}, {"order": "spins opposed in all of the Eu–Eu pairs at 5.85 Å, half at 5.89 Å and half at 10.42 Å", "energy_meV_per_magnetic_atom": 8.4}, {"order": "spins opposed in half of the Eu–Eu pairs at 5.85 Å, 3/4 at 5.89 Å and 1/4 at 10.42 Å", "energy_meV_per_magnetic_atom": 9.1}]}, "ground_state": {"method": "r²SCAN", "program": "dft", "energy_above_hull_meV_per_atom": 0}, "notes_on_the_results": {"notes": ["By their coarse meshes of k-points, the list's energies can be several meV off.", "Its Eu has a moment of about 6 μB, which marks it as trivalent, or nearly so. The real trivalent ion has no moment in its ground state, since its orbital moment, which is left out here, cancels its spin. r²SCAN also puts its one empty majority-spin 4f level at or just above the Fermi level, which closes any real gap or makes it far too narrow.", "The magnetic order is undecided, since the lowest states are too close to rank with confidence. One of them has opposed spins and no net moment, and the values are for another.", "This is the lowest state found from 12 collinear starts. The list's distances and energies, per Eu, are from rougher runs with fewer k-points, on the structure relaxed from parallel spins. With the full k-points, and relaxed only where that promised a gain, the best other state lies 0.4 meV per Eu higher. The list leaves out further states, from +9.1 up.", "It is a half-metal, with its gap in the minority spin. r²SCAN puts europium's filled 4f states too high, which often closes a gap, and then makes its magnetic order and spin polarisation unreliable. In that functional the crystal's electrons nearly fill whole bands, so the real one may well be a semiconductor."]}}